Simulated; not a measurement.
{"formula": "Cs2AgSbCl6", "space_group": "Fm-3m", "property": "an insulator's gap by self-consistent GW, with excitons in the screening", "method": {"name": "QSGW with the vertex, starting from the crystal as relaxed in r²SCAN+rVV10", "program": "VASP 6.6.1; our DFT code", "as_run": ["QSGW with the vertex, by VASP on top of our DFT code's G₀W₀, on the structure that r²SCAN+rVV10 relaxed in our DFT code, without spin–orbit coupling or phonons. Starting from HSE06, the levels and orbitals are iterated in both G and the screening, first plainly and then with the attraction between electrons and holes in the screening."], "in_general": "Quasiparticle self-consistent GW, with a vertex that adds the attraction between electrons and holes to its screening, and so removes most of plain QSGW's excess. A like method missed measured gaps by 0.3 eV on average over 101 crystals (Großmann and colleagues, 2025). Spin–orbit coupling and phonons, which both narrow gaps, are left out. Our DFT code calculates the first step and VASP the further cycles. Our own scripts extrapolate the first step in plane waves and k-points, add the cycles' change, corrected for their coarse mesh, and interpolate onto denser bands.", "caveats": ["The vertex's step is from 4 k-points, with 38 filled bands and 65 empty ones. The numerical error is about ±0.34 eV, its largest part from the vertex's bands and cycles."]}, "notes": ["QSGW with the vertex, by VASP on top of our DFT code's G₀W₀, on the structure that r²SCAN+rVV10 relaxed in our DFT code, without spin–orbit coupling or phonons. Starting from HSE06, the levels and orbitals are iterated in both G and the screening, first plainly and then with the attraction between electrons and holes in the screening.", "The attraction between electrons and holes makes the electrons screen more strongly, and that is what narrows the gap."], "values": {"band_gap_by_QSGW_with_the_vertex_in_eV": null, "least_direct_gap_by_QSGW_with_the_vertex_in_eV": null}, "structure": {"cell": {"a": 10.616}, "sites": [["Cs", "8c", 0.25, 0.25, 0.25], ["Ag", "4a", 0, 0, 0], ["Sb", "4b", 0.5, 0.5, 0.5], ["Cl", "24e", 0.2512, 0, 0]], "relaxed_in": "r²SCAN+rVV10", "starting_structure": "a measured one from the Crystallography Open Database"}, "notes_on_the_results": {"notes": ["Band gap by QSGW with the vertex: not settled. It is roughly 3.1 eV, but the error is too large to count it.", "Between the two edge states HSE06 gives a gap of 2.15 eV, one step of GW from it gives 2.97, QSGW gives 3.54 and QSGW with the vertex gives 3.10.", "Spin–orbit coupling narrows r²SCAN's gap by 0.04 eV, which isn't included."]}, "run_times": {"this_calculation": ["Our DFT code, G₀W₀@HSE06 quasiparticle energies with their ground state, 2 runs (10 atoms, 726 bands, 100 eV screening cutoff): 57 s (2×2×2 k-mesh) and 65 s (16 k-points) on 4 vCPUs (Intel Xeon).", "Our DFT code, G₀W₀@r²SCAN quasiparticle energies with their ground state, 3 runs (10 atoms, 1 k-point): from 12 s (726 bands, 100 eV screening cutoff) to 47 s (1,489 bands, 165 eV screening cutoff) on 4 vCPUs (Intel Xeon), summing to 88 s.", "Our DFT code, G₀W₀@r²SCAN quasiparticle energies with their ground state (10 atoms, 1 k-point, 2,897 bands, 260 eV screening cutoff): 20 s on 16 vCPUs (AMD EPYC).", "Our DFT code, r²SCAN+rVV10 single point with band energies (10 atoms, 3×3×3 k-mesh, bands at 1 k-point): 6 s on 4 vCPUs (Intel Xeon).", "Our DFT code, r²SCAN single point, 2 runs (10 atoms): 5 s (3×3×3 k-mesh) and 6 s (5×5×5 k-mesh) on 4 vCPUs (AMD EPYC).", "Our DFT code, r²SCAN single point with band energies, 3 runs (10 atoms, 3×3×3 k-mesh): from 6 s (bands at 1 k-point) to 8 s (bands at 14 k-points) on 4 vCPUs, summing to 22 s.", "Our DFT code, r²SCAN+SOC single point with band energies (10 atoms, 3×3×3 k-mesh, with a search for the band edges over many further k-points): 11 s on 16 vCPUs (Intel Xeon)."]}}